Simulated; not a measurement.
{"property": "the equilibrium shape of a monolayer island, and the repulsion between steps, from series of vicinal faces", "crystal": "NiAl, in the B2 structure", "terrace": "Al-ended (100)", "series": ["Steps on Al-ended NiAl(100), by the step's direction"], "method": "Plane-wave PAW DFT in VASP 6.6.1, in r²SCAN+rVV10, PBEsol, RPBE and LDA, with the datasets Al and Ni (made for PBE), a cutoff of 400 eV and 0.3 eV of first-order Methfessel–Paxton smearing, from which the energies are extrapolated to none. In rVV10, b is 11.95. PBEsol relaxed the atoms, keeping their symmetry, until no force passed 0.010 eV/Å, with rough real-space projectors and 16 to 40 k-points in the whole zone. Each method's energy is a single point on that structure, stretched to the method's own bulk lattice, on 90 to 216 k-points in PBEsol and as dense a mesh in the others. Each slab's energy includes a small correction for the truncation of its Ewald sum. The runs have no spin. There is no spin–orbit, zero-point or thermal term. No reconstruction was tried, though some real faces and edges have one. The slabs are about 18 Å thick.", "definitions": "A step's energy is that of a vicinal face, which is a regular staircase of steps one layer high, less that of its terraces, from flat slabs, for each length of step. Where an edge can end in several ways the lowest of those compared counts, with the chemical potentials midway between the pure elements' limits. Elastic and dipolar forces between steps add a strength over the squared width to the lone step's energy. The fit takes that form. Its ± adds in quadrature its standard error, from few points, and its change when the terraces' energy comes from the two flat slabs of the nearest thicknesses in place of a line through all. It leaves out other errors that the points share. These terraces are narrow, and electronic interactions, which can have either sign, may outweigh that term, so a strength isn't resolved if it's within about three errors of zero, or if the energies change little more with the width than in the numerical checks. The ratios and the shape use each step's widest terraces, and not the fit. The shape is Wulff's construction for a large island one layer high at 0 K, from these directions alone. At real temperatures kinks round its corners.", "known_errors": "This method missed our check against eight ratios of step energies from measured island shapes, which are at finite temperature. r²SCAN+rVV10's median error was 14% (PBEsol 12%, LDA 10%, RPBE 21%), against our mark of 5%, and 15% for guessing that all steps are alike. It was within 7% on Cu(111), Cu(100), Al(111) and Pb(111), and 22% high on Pt(111). Those figures are for Al's first slabs, which were 18 Å thick. At 24 Å, with a denser k-mesh and wider smearing, r²SCAN+rVV10's ratio for Al(111) goes from 3% low to 7% low, which puts the wrong step lowest. In PBEsol tests, steps' energies on Cu(111), Cu(100), Ru(0001), Mo(110) and Ir(111) stayed within ±1.5% in slabs 16 to 24 Å thick. Al's were up to 17% higher at 18 Å than at 24 Å with a denser k-mesh and wider smearing. From 24 to 36 Å, four of Al's then stayed within ±3%. One on Ir(110) varied by ±9% from 18 to 30 Å, one on Pb(100) by ±10% from 18 to 24 Å, and one on Pb(111) by ±13% from 18 to 36 Å. On wide terraces of Cu and Ag, a k-mesh 1.7 times as dense each way moved them by 1 to 3%. So a ratio within about 5% of one isn't resolved.", "steps": {"the step along [010]": {"vicinal_faces": ["(201)", "(301)", "(401)", "(501)"], "terraces'_widths_in_PBEsol_ang": [5.7, 8.6, 11.5, 14.3], "energies_meV_per_ang": {"r²SCAN+rVV10": [36.7, 24.8, 17.7, 18.0], "PBEsol": [26.2, 15.0, 8.3, 8.6], "RPBE": [-13.6, -23.0, -29.4, -28.4], "LDA": [32.4, 20.6, 13.3, 13.8]}, "each_one's_largest_change_in_PBEsol_on_a_thinner_slab_or_a_coarser_k_mesh_meV_per_ang": [2.8, 2.0, 1.2, 3.5], "fitted_lone_step's_energy_meV_per_ang": {"r²SCAN+rVV10": "13.5 ± 1.7", "PBEsol": "4.3 ± 1.2", "RPBE": "-32.4 ± 1.4", "LDA": "9.2 ± 1.4"}, "fitted_strength_of_repulsion_meV_ang": {"r²SCAN+rVV10": "761 ± 76", "PBEsol": "721 ± 69", "RPBE": "643 ± 83", "LDA": "752 ± 77"}, "sides_that_symmetry_makes_alike": 4, "share_of_the_island's_outline_percent": {"r²SCAN+rVV10": 100, "PBEsol": 100, "LDA": 100}}, "the step along [011]": {"vicinal_faces": ["(2 -1 1)", "(3 -1 1)", "(5 -1 1)", "(6 -1 1)"], "terraces'_widths_in_PBEsol_ang": [4.0, 6.1, 10.1, 12.1], "energies_meV_per_ang": {"r²SCAN+rVV10": [129.0, 123.8, 109.5, 109.4], "PBEsol": [121.1, 107.9, 94.5, 91.6], "RPBE": [67.1, 47.3, 34.8, 33.0], "LDA": [120.9, 114.6, 100.5, 102.1]}, "each_one's_largest_change_in_PBEsol_on_a_thinner_slab_or_a_coarser_k_mesh_meV_per_ang": [4.1, 2.2, 0.8, 3.1], "fitted_lone_step's_energy_meV_per_ang": {"r²SCAN+rVV10": "108.1 ± 3.7", "PBEsol": "89.7 ± 2.4", "RPBE": "29.1 ± 0.7", "LDA": "99.7 ± 3.2"}, "fitted_strength_of_repulsion_meV_ang": {"r²SCAN+rVV10": "373 ± 106", "PBEsol": "536 ± 70", "RPBE": "653 ± 22", "LDA": "367 ± 93"}, "sides_that_symmetry_makes_alike": 4, "share_of_the_island's_outline_percent": {"r²SCAN+rVV10": 0, "PBEsol": 0, "LDA": 0}}}, "lowest_step": {"r²SCAN+rVV10": "the step along [010]", "PBEsol": "the step along [010]", "RPBE": "the step along [010]", "LDA": "the step along [010]"}, "ratios_of_energies_to_that_of_the step along [010]": {"the step along [011]": {"r²SCAN+rVV10": 6.07, "PBEsol": 10.63, "LDA": 7.41}}, "island's_greatest_width_divided_by_its_least": {"r²SCAN+rVV10": 1.41, "PBEsol": 1.41, "LDA": 1.41}, "bulk_lattices_ang": {"r²SCAN+rVV10": {"a": 2.857}, "PBEsol": {"a": 2.863}, "RPBE": {"a": 2.916}, "LDA": {"a": 2.837}}, "doubts": ["Some of these results are doubtful; see the notes after them."], "notes_on_the_results": {"doubts": ["Of the (201) face: A numerical check moves PBEsol's 75 meV by 8 meV, so the values may be off by about as much. The energy is negative in RPBE, by which the unreconstructed terrace may be unstable against forming steps.", "Of the (301) face: A numerical check moves PBEsol's 43 meV by 6 meV, so the values may be off by about as much. The energy is negative in RPBE, by which the unreconstructed terrace may be unstable against forming steps.", "Of the (401) face: The energy is negative in RPBE, by which the unreconstructed terrace may be unstable against forming steps.", "Of the (501) face: A numerical check moves PBEsol's 25 meV by 10 meV, so the values may be off by about as much. The energy is negative in RPBE, by which the unreconstructed terrace may be unstable against forming steps.", "Of the (2 -1 1) face: The thinner slab moves PBEsol's dipole of 0.003 debye by 0.017, so the dipoles are only rough.", "Of the (3 -1 1) face: Of the second ending: The thinner slab moves PBEsol's dipole of 0.056 debye by 0.046, so the dipoles are only rough.", "The steps around some island would cost no energy in RPBE, so no shape is given there.", "The lowest step's energy is under 20 meV/Å, so a numerical error of a few meV/Å would change the ratios and the shape greatly."]}, "run_times": ["r²SCAN+rVV10 fit of a bulk lattice, in VASP, 3 runs (1 to 2 atoms): 113 to 470 s each on 16 vCPUs (AMD EPYC).", "PBEsol fit of a bulk lattice, in VASP, 3 runs (1 to 2 atoms): 15 to 123 s each on 16 vCPUs (AMD EPYC).", "RPBE fit of a bulk lattice, in VASP, 3 runs (1 to 2 atoms): 18 to 62 s each on 16 vCPUs (AMD EPYC, Intel Xeon).", "LDA fit of a bulk lattice, in VASP, 3 runs (1 to 2 atoms): 18 to 122 s each on 16 vCPUs (AMD EPYC).", "PBEsol relaxation of a slab, in VASP, 22 runs (7 to 28 atoms): 84 to 4,791 s each on 16 vCPUs (AMD EPYC, Intel Xeon).", "r²SCAN+rVV10 single point of a slab, in VASP, 23 runs (7 to 28 atoms): 203 to 1,929 s each on 16 vCPUs (AMD EPYC, Intel Xeon).", "PBEsol single point of a slab, in VASP, 27 runs (7 to 28 atoms): 94 to 807 s each on 16 vCPUs (AMD EPYC, Intel Xeon).", "RPBE single point of a slab, in VASP, 12 runs (7 to 26 atoms): 76 to 851 s each on 16 vCPUs (AMD EPYC).", "LDA single point of a slab, in VASP, 12 runs (7 to 26 atoms): 82 to 6,481 s each on 16 vCPUs (AMD EPYC, Intel Xeon).", "PBEsol relaxation of a slab, in VASP, 25 runs (37 to 76 atoms): 216 to 2,804 s each on 32 vCPUs (AMD EPYC, Intel Xeon).", "r²SCAN+rVV10 single point of a slab, in VASP, 27 runs (37 to 76 atoms): 298 to 7,156 s each on 32 vCPUs (AMD EPYC, Intel Xeon).", "PBEsol single point of a slab, in VASP, 40 runs (37 to 76 atoms): 349 to 3,035 s each on 32 vCPUs (AMD EPYC, Intel Xeon).", "RPBE single point of a slab, in VASP, 15 runs (37 to 76 atoms): 514 to 3,053 s each on 32 vCPUs (AMD EPYC, Intel Xeon).", "LDA single point of a slab, in VASP, 15 runs (37 to 76 atoms): 494 to 2,484 s each on 32 vCPUs (AMD EPYC, Intel Xeon).", "PBEsol relaxation of a slab, in VASP, which ended unfinished (51 atoms): 1,432 s on 32 vCPUs (AMD EPYC)."]}